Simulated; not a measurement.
{"formula": "In4P6N12S", "space_group": "Cm", "property": "large polarons", "method": {"name": "r²SCAN, by Fröhlich's model and Feynman's solution of it, from the band masses, the Born charges and the vibrations at Γ", "program": "dft", "known_error": "In our tests on six simple semiconductors and halides, the electrons' coupling lay within 20% of the value that follows from measurements in five (listed by Devreese, arXiv:cond-mat/0004497) and was half of it in CuCl (whose measured phonon we took from memory), and holes, edges of d or f bands and compounds of Pb, Bi or Po weren't tested."}, "notes": ["Spin–orbit coupling is left out. Where an edge is made of the levels of In, other than s levels, it can change that carrier's mass severalfold, and the other values change with the mass.", "Masses are in electron masses, at the polar phonons' energy from each band edge, and α is the Fröhlich coupling. The model leaves out short-range forces, which can trap a carrier whatever its α.", "Here k is in the reciprocal vectors of the cell that is given."], "caution": "Some of these results are doubtful; see the notes after them.", "structure": {"cell": {"a": 8.761, "b": 11.807, "c": 7.432, "beta": 126.12}, "sites": [["In", "2a", 0, 0, 0], ["In", "2a", 0.2302, 0, 0.534], ["In", "4b", 0.2799, 0.3238, 0.2581], ["P", "4b", 0.0848, 0.3749, 0.4992], ["P", "4b", 0.3357, 0.1283, -0.0034], ["P", "4b", 0.4539, 0.2558, 0.7496], ["N", "2a", 0.2679, 0, 0.9666], ["N", "2a", 0.5191, 0, 0.5138], ["N", "4b", 0.0229, 0.337, 0.249], ["N", "4b", 0.1683, 0.211, 0.9675], ["N", "4b", 0.3134, 0.3643, 0.6621], ["N", "4b", 0.379, 0.1533, 0.8181], ["N", "4b", 0.4609, 0.2173, 0.5388], ["S", "2a", 0.7154, 0, 0.0677]], "relaxed_in": "r²SCAN", "starting_structure": "a guess, made by putting other elements into another crystal's structure, and relaxing or resizing it with learned potentials"}, "values": {"electron_frohlich_coupling": 2.16, "electron_polaron_binding_meV": 123, "electron_polaron_mass_m_e": 2.2, "hole_frohlich_coupling": 2.4, "hole_polaron_binding_meV": 138, "hole_polaron_mass_m_e": 3.0, "mean_longitudinal_polar_phonon_meV": 55}, "ground_state": {"method": "r²SCAN", "program": "dft", "energy_above_hull_meV_per_atom": 80, "magnetic_order": "none"}, "notes_on_the_results": {"notes": ["ε∞ is 5.52 and ε₀ is 14.2, and 1/ε∞ − 1/ε₀, as a mean over directions, is 0.110. The longitudinal polar modes that screen most lie between 21 and 142 meV. One mean stands for them only roughly.", "Electrons, at Γ: the conductivity mass is 1.4, and α uses ⟨√m⟩² = 1.3. Summed over the polar modes, α is 2.16, and with a mean phonon of 56 meV the length √(ħ/2mω) is 7.3 Å. The polaron is bound by 123 meV, and its mass is 2.2.", "Holes, at a point near k = (0.44, 0.98, −0.18): the conductivity mass is 1.8, and α uses ⟨√m⟩² = 1.6. Summed over the polar modes, α is 2.40, and with a mean phonon of 56 meV the length √(ħ/2mω) is 6.5 Å. The polaron is bound by 138 meV, and its mass is 3.0. With the band's anisotropy, the coupling adds to the polaron's mass, to first order, as α = 2.64 would in a round band. By direction and band, the masses run from about 0.97 to 3.3 or more, so one mass stands for them only roughly.", "Each band within 0.12 eV of an edge is calculated out to 0.4 Å⁻¹ from it, and interpolated smoothly between the calculated directions. The conductivity mass is from the carriers' mean squared speed in those bands, by Boltzmann's weights. Their kT is set to two fifths of the phonons' energy, so that a parabolic band's current would be carried at that energy.", "For the coupling and the range of masses, a band is taken as a parabola in each direction, which understates α and the polaron's mass where it flattens further out. Where it doesn't reach the phonons' energy, the parabola is fitted where it comes nearest to that, and is rough. In the coupling, a split-off band counts by its Boltzmann factor at 300 K, or is left out if it's over 0.04 eV away and flat in some direction. A polaron's mass is the conductivity mass times the factor that Feynman's whole solution gives for the ellipsoid that best fits its band.", "With so narrow a calculated gap, ε∞ and a light band's mass can be far off, and the polarons' values with them.", "The remaining notes are on the crystal's structure and ground state.", "At its size, the gap in r²SCAN is typically 20 to 40% too narrow, by our tests, and can be under half the real one."]}, "run_times": {"this_property": ["r²SCAN DFPT Γ-point phonons, permittivity and Born charges with their ground state (23 atoms, 72 k-points, further k-points of its own for the field's response): 84 s on 16 vCPUs (AMD EPYC).", "r²SCAN single point with band energies, 2 runs (23 atoms, 3×3×3 k-mesh): 31 s (bands at 105 k-points) and 42 s (bands at 393 k-points) on 16 vCPUs.", "r²SCAN single point with band energies, 3 runs (23 atoms, 3×3×3 k-mesh): from 13 s (bands at 1 k-point) to 48 s (bands at 17 k-points) on 4 vCPUs (Intel Xeon), summing to 1.7 min.", "Together these used 49 vCPU-minutes."]}}